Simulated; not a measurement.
{"defect": "interstitial H", "place": "2.4 Å into the amorphous SiO₂ from interface 2, the N face, (000-1), of Al₀.₂₅Ga₀.₇₅N under SiO₂", "stack": "SiO₂ on the polar faces of Al₀.₂₅Ga₀.₇₅N", "series": ["interstitial H in a stack of SiO₂ on the polar faces of Al₀.₂₅Ga₀.₇₅N, by its depth at interface 2, the N face, (000-1), of Al₀.₂₅Ga₀.₇₅N under SiO₂"], "model": "The clean cell has 266 atoms and is 11.5 × 11.5 Å in the plane. It repeats 12 Å of Al₀.₂₅Ga₀.₇₅N and 13 Å of amorphous SiO₂, with no vacuum. In the plane the Al₀.₂₅Ga₀.₇₅N has r²SCAN's lattice constant of GaN (a = 3.184 Å). About a quarter of each plane's cations are Al, at random, but its band edges are an ordered alloy's. The film is one small, fully bonded network of about 2.3 g/cm³, which stands in for the glass. Interface 1 has nine Ga–O and three Al–O bonds to the film. Interface 2 has seven N–Si and four N–Ga bonds to the film, with four Ga atoms in the film beside it. Both faces' bonding was chosen by counting electrons, to fill every bond and to offset the crystal's polarisation. The cell has one threefold Al atom and three threefold O atoms. The cell began with the bonds of a model of SiO₂ on the polar faces of GaN. That is one of 48 networks that were annealed by switching bonds under a model of springs, with six H atoms on chosen sorts of site. The learned potential PET-MAD relaxed the lowest, and r²SCAN chose among eight for a low energy, a clean gap, a small field in the channel and a usual density. The cell was aged until 47 anneals and pushes with PET-MAD proposed nothing that r²SCAN put 0.01 eV lower. r²SCAN then relaxed its atoms and its period. A real interface has many local structures, and this is only one.", "method": "Plane-wave PAW DFT in our DFT code, with waves that fade out about a cutoff of 510 eV and end at 561, the one k-point (¼, ¼, ¼) and 0.01 eV of Gaussian smearing. The meta-GGA r²SCAN and the screened hybrid HSE06 each relaxed all the atoms, at a fixed lattice. The learned potential PET-MAD, which knows no charge, relaxed 70 starts near this site and proposed 20 forms. Rough neutral single points, and then the relaxed states' orbitals, suggested which charges could be stable with the Fermi level between about -0.9 and 5.3 eV on HSE06's scale below. No charge past ±4 was tried, nor past ±2 in a cell that differs from the clean one only by an O atom or an added H. r²SCAN relaxed the likeliest forms, and some that were built by rule, with the charge +1, 0 or −1. In each charge that it held, it also relaxed any new form among the lowest two that another learned potential found from those forms and 32 or more distortions. That search had two rounds, whose starts and forms are counted together, repeats included. The second had more and other distortions, and handed up to twice as many forms to r²SCAN. HSE06 relaxed the lowest of them and further starts, with the charge +1, 0 or −1. Each charge's lowest state was then solved again, in every functional, with a free spin and a search for lower electronic states. A charge counts only if it stays at the defect. Its periodic images are removed by this study's own solution of Komsa and Pasquarello's model, with a Gaussian charge and a fitted dipole between layers of calculated permittivity, lined up at the far atoms. As a check, HSE06 relaxed each state again in a cell of twice the area, without that search. A layer's band edges are calculated apart, in the same functional on a k-mesh, and lined up by the potential at its inner atoms. They are the bulk material's, and lack a thin layer's confinement, though a monolayer's are those of the lone sheet. A crystal's have r²SCAN's shift from spin–orbit coupling, which nothing else has, and a glass's lie in the tails of its bands. No energy has vibrations or temperature.", "known_errors": "Against 10 measured levels of dangling bonds at Si and SiC under SiO₂, HSE06 was 0.58 eV off on average (28% of the gap). That failed our check, as it did no better between like cases than predicting no change. On Si its +1/0 levels were on average 0.31 eV too low (28%), and its 0/−1 levels 0.13 eV too high (12%). On SiC those of a C adatom over a second-layer C, which may not be the measured centre, were 2.01 eV too high (62%). On the hollow site, which was tried afterwards, its +1/0 level was 0.43 eV too low (13%), and its 0/−1 level 0.92 eV too high (28%). Against 46 measured levels of main-group defects in bulk crystals, placed in the middle of such stacks' channels, HSE06 gave a value for 43, and was 0.13 eV off on average (7% of the gap). That missed our marks, but beat predicting no change between like cases. Against 24 measured levels of transition metals placed likewise, HSE06 was 0.18 eV off on average (13% of the gap). That passed our check. Against 9 measured levels in insulators, which are less surely assigned, HSE06 gave a value for 7, and was 0.54 eV off on average (8% of the insulator's calculated gap), mostly too low. That missed our marks, but beat predicting no change between like cases. Against 36 measured valence offsets at insulators, HSE06 was 0.73 eV off on average (36% of their size), mostly too low. That missed our marks, but beat predicting no change between like cases. HSE06's isotropic hyperfine couplings were a median of 22% from 9 measured ones. That missed our marks, but beat predicting no change between like cases. This stack's HSE06 barrier for holes from Al₀.₂₅Ga₀.₇₅N into amorphous SiO₂, at its (0001) face, is 2.27 eV (70%) under one laboratory's measurement. A 4×4 k-mesh moved r²SCAN's formation energies of seven defects by up to 0.03 eV (about 1%) in a stack on Si that is 12 Å wide, and a Si vacancy's by 0.18 eV (about 5%) in one of 11 Å. The search for forms had one round unless the method says two, and it can miss a lower one, above all in a glass. After one round, a harder search put some charge over 0.1 eV lower in r²SCAN in 18 of 70 random defects, by 0.55 eV on average (19% of those formation energies) and up to 1.3. After two, a third round did so in 8 of 50 others, by 0.47 eV on average (23% of those formation energies) and up to 1.0. A state with fewer than two unpaired electrons had our DFT code's light search for lower electronic states, and its standard one lowered none of 180 such states. In 139 defects, VASP's r²SCAN levels on the same structures differed by 0.02 eV on average (0.8% of the first layer's HSE06 gap).", "notes": ["The defect may have further levels in its own layer's wider gap, since a charge whose orbital lies in the bands of Al₀.₂₅Ga₀.₇₅N can't be kept on it here.", "In charge −1 it lies 3.7 Å into the amorphous SiO₂ from interface 2, the N face, (000-1), of Al₀.₂₅Ga₀.₇₅N under SiO₂."], "conventions": "Edges, levels and orbitals count from each functional's own valence edge of Al₀.₂₅Ga₀.₇₅N, where that layer comes nearest to the defect. A formation energy has the Fermi level there, and exchanges atoms with H₂ molecules. Atoms keep their numbers in the clean stack. The near atoms' places count from the defect's centre, with z across the layers. Each is at its periodic image nearest that, so a bond may cross the cell's edge. An IAO charge is an atom's charge in our DFT code's intrinsic atomic orbitals. A distortion includes any shift of whole layers against each other, which so small a cell can exaggerate.", "band_edges_eV": {"HSE06": {"Al₀.₂₅Ga₀.₇₅N": {"valence": 0.0, "conduction": 3.72}, "amorphous SiO₂": {"valence": -0.85, "conduction": 6.62}}, "HISS": {"Al₀.₂₅Ga₀.₇₅N": {"valence": 0.0, "conduction": 4.6}, "amorphous SiO₂": {"valence": -1.07, "conduction": 7.47}}, "TASK": {"Al₀.₂₅Ga₀.₇₅N": {"valence": 0.0, "conduction": 3.68}, "amorphous SiO₂": {"valence": -0.69, "conduction": 7.81}}, "r²SCAN": {"Al₀.₂₅Ga₀.₇₅N": {"valence": 0.0, "conduction": 2.9}, "amorphous SiO₂": {"valence": -0.57, "conduction": 5.79}}, "G₀W₀ from HSE06, in the bulk crystal, on HSE06's scale, with no like correction to the defect's levels": {"known_error": "G₀W₀'s edges aren't shown to be better than the hybrids'. It has no vertex terms or vibrations, its gap of Si is 1.41 eV, or 26% over the 1.12 measured at room temperature, and a start from r²SCAN made seven crystals' gaps 6 to 15% narrower.", "Al₀.₂₅Ga₀.₇₅N": {"valence": -0.83, "conduction": 3.65}}}, "lowest held charges as the Fermi level rises through the gap of Al₀.₂₅Ga₀.₇₅N": {"HSE06": ["+1", "−1"], "HISS": ["+1", "−1"], "TASK": ["+1", "−1"], "r²SCAN": ["+1", "−1"]}, "charge_transition_levels": [{"charges": "+1/−1", "eV": {"HSE06": 3.24, "HISS": 3.59, "TASK": 2.6, "r²SCAN": 2.61}, "against Al₀.₂₅Ga₀.₇₅N": {"in the gap": ["HSE06", "HISS", "TASK", "r²SCAN"]}, "in_HSE06": {"both_charges_can_be_the_lowest": true, "mass_weighted_distortion_angstrom_root_u": 11.3, "note": "The two charges differ in their bonds, so the distortion and any relaxation energy include that rebonding, which may have a barrier.", "from the edges of Al₀.₂₅Ga₀.₇₅N, eV": {"over_valence": 3.24, "under_conduction": 0.48}, "from the edges of amorphous SiO₂, eV": {"over_valence": 4.09, "under_conduction": 3.38}, "eV in a cell of twice the area": 3.28}}], "charge_states": [{"charge": "+1", "formation_energy_eV": {"HSE06": -2.83, "HISS": -3.2, "r²SCAN": -2.18}, "in_HSE06": {"net_spin_moment_mu_B": 0, "atoms": [{"atom": "H267", "bonds_angstrom": {"O160": 1.028}, "iao_charge": 0.4}], "new_bonds_angstrom": {"O160–H267": 1.03}, "largest_move_of_a_host_atom_angstrom": {"within 5 Å": 0.19, "beyond": 0.06}, "included_correction_for_periodic_images_eV": 0.15, "near_atoms_angstrom": {"H267": [0.0, 0.0, 0.0], "O160": [0.88, 0.03, 0.53], "O249": [-1.42, 0.04, -0.34], "Si206": [1.07, -1.41, 1.31], "O246": [-0.4, -2.0, 0.97], "Ga157": [0.94, 1.89, 1.08], "O158": [0.21, 2.56, -0.4], "Si179": [-2.41, -0.21, 1.01], "Si183": [-1.86, 0.51, -1.89], "O236": [-0.67, 1.13, -2.77], "O251": [2.3, -2.35, 0.81], "N6": [-1.92, -0.37, 2.81], "O216": [-3.05, 1.28, 1.07], "N11": [1.2, -1.26, 3.04], "N12": [0.41, 1.85, 2.98], "Ga24": [-0.14, 0.09, 3.62], "O255": [3.48, -0.26, 1.03]}}, "change of HSE06's formation energy in a cell of twice the area, eV": 0.0, "higher_forms_without_the_electronic_search": {"r²SCAN": [{"eV_higher": 0.18, "net_spin_moment_mu_B": 0, "new_bonds_angstrom": {"O162–H267": 0.97}}, {"eV_higher": 0.53, "net_spin_moment_mu_B": 0, "new_bonds_angstrom": {"O160–H267": 1.03, "O170–Si206": 1.91, "Si179–O246": 1.89}}, {"eV_higher": 0.74, "net_spin_moment_mu_B": 0, "new_bonds_angstrom": {"O246–H267": 1.07}}]}}, {"charge": "−1", "formation_energy_eV": {"HSE06": 3.65, "HISS": 3.98, "r²SCAN": 3.04}, "in_HSE06": {"net_spin_moment_mu_B": 0, "atoms": [{"atom": "H267", "bonds_angstrom": {"Ga169": 1.535}, "iao_charge": -0.16}, {"atom": "N8", "bonds_angstrom": {"Al23": 1.784, "Ga26": 1.84, "Ga20": 1.843, "Al53": 2.302}, "bond_angles_degrees": [87.1, 87.1, 91.0, 114.7, 121.4, 123.6], "iao_charge": -1.01, "iao_charge_in_the_clean_stack": -0.94}, {"atom": "Ga169", "bonds_angstrom": {"H267": 1.535, "O170": 1.866, "O171": 1.889, "O172": 1.918}, "bond_angles_degrees": [84.5, 110.1, 113.8, 115.0, 115.2, 116.4], "iao_charge": 0.95, "iao_charge_in_the_clean_stack": 1.15}], "new_bonds_angstrom": {"N8–Al53": 2.3, "Ga169–H267": 1.54}, "broken_bonds_angstrom": {"N8–Ga169": 3.66}, "largest_move_of_a_host_atom_angstrom": {"within 5 Å": 1.0, "beyond": 0.63}, "localised_orbitals": [{"eV": 0.34, "spin": "both", "filling": 1.0, "share_on_the_near_atoms": 0.66, "largest_shares": {"H267": 0.28, "O172": 0.14, "O170": 0.09, "O171": 0.08}}], "included_correction_for_periodic_images_eV": 0.03, "near_atoms_angstrom": {"O160": [1.01, 0.01, 0.66], "O249": [-1.5, 0.0, -0.32], "Ga157": [0.9, 1.75, 0.99], "Si206": [1.06, -1.39, 1.34], "O246": [-0.37, -2.08, 1.0], "O158": [0.09, 2.43, -0.47], "Si179": [-2.41, -0.23, 1.03], "Si183": [-1.86, 0.48, -1.83], "O236": [-0.69, 1.08, -2.8], "O251": [2.32, -2.32, 0.9], "N6": [-1.92, -0.36, 2.85], "O216": [-3.09, 1.26, 1.13], "N12": [0.4, 1.88, 2.98], "N11": [1.19, -1.24, 3.11], "Ga24": [-0.13, 0.12, 3.62], "O255": [3.65, -0.24, 1.04], "O170": [0.39, -4.54, 1.17], "O171": [0.9, 4.69, 0.5], "Al23": [0.77, -2.96, 3.88], "H267": [1.95, -4.57, -1.27], "Ga169": [1.91, -5.01, 0.2], "O172": [3.58, -4.58, 1.05], "N8": [2.06, -4.18, 3.76], "Ga26": [3.86, -3.76, 3.7], "Ga20": [1.25, 5.49, 3.84], "Al53": [2.11, -4.2, 6.06]}}, "change of HSE06's formation energy in a cell of twice the area, eV": 0.09, "higher_forms_without_the_electronic_search": {"r²SCAN": [{"eV_higher": 0.29, "net_spin_moment_mu_B": 0, "new_bonds_angstrom": {"N11–Al56": 2.2, "Si206–H267": 1.47}, "broken_bonds_angstrom": {"N11–Si206": 3.36}}, {"eV_higher": 0.39, "net_spin_moment_mu_B": 0, "new_bonds_angstrom": {"N5–Al50": 2.34, "Si209–H267": 1.47}, "broken_bonds_angstrom": {"N5–Si209": 3.59}}, {"eV_higher": 0.53, "net_spin_moment_mu_B": 0, "new_bonds_angstrom": {"N6–Al51": 2.19, "Si179–H267": 1.43}, "broken_bonds_angstrom": {"N6–Si179": 3.36}}, {"eV_higher": 0.69, "net_spin_moment_mu_B": 0, "new_bonds_angstrom": {"Ga161–H267": 1.52}, "broken_bonds_angstrom": {"N3–Ga161": 3.18}}, {"eV_higher": 0.79, "net_spin_moment_mu_B": 0, "new_bonds_angstrom": {"Ga169–O251": 1.9, "Si179–O246": 1.73, "Si206–O249": 1.61, "Si206–H267": 1.45}, "broken_bonds_angstrom": {"N11–Si206": 3.9, "Si179–O249": 2.84, "Si206–O251": 3.57}}, {"eV_higher": 1.77, "net_spin_moment_mu_B": 0, "new_bonds_angstrom": {"Si183–H267": 1.49}}, {"eV_higher": 1.92, "net_spin_moment_mu_B": 0, "new_bonds_angstrom": {"Si200–H267": 1.49}}]}}], "charges_tried_and_not_held": {"HSE06": {"0": "the charge or a change of bonds went elsewhere in the stack"}, "r²SCAN": {"0": "the charge or a change of bonds went elsewhere in the stack"}}, "agreement_of_the_functionals": {"formation_energies_of_one_sign": "2 of 2"}, "run_times": ["r²SCAN relaxation in our DFT code (266 atoms): 43 s on 16 vCPUs (AMD EPYC).", "search of the defect's forms with the learned potential PET-MAD, 2 runs (267 atoms): 339 to 464 s each on 16 vCPUs (AMD EPYC).", "r²SCAN single point with a search for lower states in our DFT code (266 atoms): 146 s on 16 vCPUs (AMD EPYC).", "r²SCAN rough single points on the proposed forms in our DFT code, 4 runs (267 atoms): 50 to 177 s each on 16 vCPUs (AMD EPYC, AMD EPYC 9755).", "r²SCAN relaxation in our DFT code, 20 runs (266 to 267 atoms): 11 to 58 s each on one H100.", "relaxations with a learned potential, and not DFT, 4 runs (267 atoms): 6 to 16 s each on one shared H100.", "r²SCAN single point with a search for lower states in our DFT code, 3 runs (267 atoms): 13 to 16 s each on one H100.", "HSE06 relaxation in our DFT code, 6 runs (266 to 533 atoms): 20 to 46 s each on one H100.", "HSE06 single point with a search for lower states in our DFT code (266 atoms): 35 s on one H200.", "HSE06 single point with a search for lower states in our DFT code, 2 runs (267 atoms): 41 to 47 s each on one H100.", "HISS single point with a search for lower states in our DFT code, 3 runs (266 to 267 atoms): 53 to 73 s each on one H100.", "TASK single point with a search for lower states in our DFT code, 2 runs (267 atoms): 13 s each on one H100.", "TASK single point with a search for lower states in our DFT code (266 atoms): 122 s on 16 vCPUs (AMD EPYC).", "HSE06 relaxation in our DFT code (532 atoms): 41 s on one H200."]}